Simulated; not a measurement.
{"formula": "Ni3OF5", "space_group": "Amm2", "property": "electric field gradients and quadrupole couplings", "method": {"name": "r²SCAN+U (U = 2.4 eV on Ni)", "program": "our DFT code", "known_error": "In our tests on 74 crystals, none a known magnet or with a U, 83 quadrupole couplings lay typically 10% from the measured ones, but small ones can be far off, and in four salts with nearly degenerate d orbitals Fe's Mössbauer splittings were mostly 1.6 to 3 times too large."}, "notes": ["The gradients are for atoms at rest. Vzz is the tensor's principal value of largest size. A coupling is the size of eQVzz/h, for the isotope's tabulated quadrupole moment Q (Stone, IAEA, INDC(NDS)-0833, 2021). A site's number counts its element's sites in the structure's order.", "The gradient at Ni1, Ni2, Ni3 and Ni4 is less sure than the known error says. In our repeats of gradients over 0.3 × 10²¹ V/m² that passed our other checks, our DFT code's and VASP's sizes differed by over a quarter at 17 of 48 sites of Ni and 12 of 44 of Ir, against 4% of all others.", "The gradients are those of the magnetic state, whose order, uneven filling of the orbitals or slight distortion can give a site a gradient or an asymmetry that the structure's symmetry forbids. Where it makes a site's atoms differ, the largest is given. An NQR line leaves out the hyperfine field of that order, which would split it.", "The remaining notes are on the crystal's structure and ground state.", "In our tests on five chlorides and bromides, the gap in r²SCAN with a U was up to 1.5 eV too narrow. We have tested no fluoride, whose gap may be several eV too narrow.", "r²SCAN+U can choose the wrong magnetic order, or give one to a crystal that really has none."], "caution": "Some of these results are doubtful; see the notes after them.", "values": {"sites": {"Ni1": {"Vzz_1e21_V_per_m2": -1.57, "asymmetry": 0.07, "isotope": "61Ni", "quadrupole_coupling_size_MHz": 6.17, "highest_NQR_line_MHz": 3.09}, "Ni2": {"Vzz_1e21_V_per_m2": 6.17, "asymmetry": 0.1, "isotope": "61Ni", "quadrupole_coupling_size_MHz": 24.2, "highest_NQR_line_MHz": 12.1}, "Ni3": {"Vzz_1e21_V_per_m2": 3.45, "asymmetry": 0.94, "isotope": "61Ni", "quadrupole_coupling_size_MHz": 13.5, "highest_NQR_line_MHz": 7.7}, "Ni4": {"Vzz_1e21_V_per_m2": -4.6, "asymmetry": 0.68, "isotope": "61Ni", "quadrupole_coupling_size_MHz": 18.0, "highest_NQR_line_MHz": 9.68}, "O": {"Vzz_1e21_V_per_m2": 16.6, "asymmetry": 0.13, "Vzz_axis": "along b", "isotope": "17O", "quadrupole_coupling_size_MHz": 10.3, "highest_NQR_line_MHz": 3.08}, "F1": {"Vzz_1e21_V_per_m2": -9.21, "asymmetry": 0.29}, "F2": {"Vzz_1e21_V_per_m2": -9.01, "asymmetry": 0.3}, "F3": {"Vzz_1e21_V_per_m2": -8.36, "asymmetry": 0.54}, "F4": {"Vzz_1e21_V_per_m2": -9.92, "asymmetry": 0.47}, "F5": {"Vzz_1e21_V_per_m2": -9.67, "asymmetry": 0.48}}}, "structure": {"cell": {"a": 9.164, "b": 6.65, "c": 6.508}, "sites": [["Ni", "2a", 0, 0, 0], ["Ni", "2b", 0.5, 0, 0.4969], ["Ni", "4c", 0.1712, 0, 0.4986], ["Ni", "4c", 0.3332, 0, 0.0178], ["O", "4c", 0.3336, 0, 0.3112], ["F", "2a", 0, 0, 0.3046], ["F", "2a", 0, 0, 0.6944], ["F", "4c", 0.3348, 0, 0.7095], ["F", "4e", 0.5, 0.1978, 0.0085], ["F", "8f", 0.1664, 0.1976, 0.0039]], "relaxed_in": "r²SCAN+U (U = 2.4 eV on Ni)", "starting_structure": "a calculated one from the Alexandria database"}, "ground_state": {"method": "r²SCAN+U", "program": "our DFT code", "energy_above_hull_meV_per_atom": 68, "magnetic_order": "antiferromagnetic"}, "notes_on_the_results": {"notes": ["By Löwdin's projections, O's p orbital along the axis of Vzz holds 1.24 electrons, and the two across it 1.79 each on average. These counts move charge from anions to cations, so they compare only between sites with like neighbours, and to about 0.03 electron. In our tests such counts followed large changes of a gradient, but not always those of about 10%.", "Where the asymmetry is near 1, Vzz's sign and axis say little."]}, "run_times": {"this_property": ["Our DFT code, r²SCAN+U single point with electric field gradients (36 atoms, 96 k-points, spin-polarised): 2.4 min on 16 vCPUs (Intel Xeon).", "Our DFT code, r²SCAN+U single point (36 atoms, 96 k-points, spin-polarised): 2.7 min on 16 vCPUs (Intel Xeon).", "Together these used 82 vCPU-minutes."]}}